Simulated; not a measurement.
{"material": "amorphous Ta₀.₆P₀.₄O₂.₅ on GaN", "family": "amorphous insulators on GaN and silicon carbide", "design": {"channel": "GaN", "host": "Ta", "guest": "P", "share": 0.4, "nitrogen": 0}, "what": "one periodic stack of amorphous Ta₀.₆P₀.₄O₂.₅ and GaN(0001), with two interfaces", "formula": "Ga120Ta18H18N120O84P12", "method": "Quenched from the melt with the learned potential PET-MAD, and partly relaxed in r²SCAN with the channel's inner planes held. The barriers use this stack's line-up, HSE06 edges for the channel, and dielectric-dependent PBE0 edges for the vibrating glass. The channel is two mirrored halves, whose backs are capped with hydrogen and face each other across a gap.", "check_against_measurements": {"summary": "Barriers for holes were compared with 18 photoemission values from three groups, mostly of simple oxides on GaN. A change of insulator within one group's values was 0.63 eV off, against 1.03 eV for predicting no change, but among the metal oxides alone it was hardly better than predicting no change. Barriers for electrons failed the same check (1.6 eV off, no better than no change), and oxynitrides, the interface's own dipole and the other properties are unchecked.", "properties": {"barrier for holes": {"bar": "missed, with an error in a change of 0.63 eV, where 0.5 was allowed and predicting no change gives 1.03", "least_change_taken_as_resolved": "0.65 eV"}}, "failed": {"barrier for electrons": "an error in a change of 1.63 eV, against a bar of 0.50 and 1.60 for predicting no change"}}, "known_limit": "Against 12 measured cases on GaN and SiC, ten of this method's conduction edges were within about 0.8 eV, as often high as low. MgO's was about 3 eV too low, and that of an oxide of Al and Ti 1.5 eV too high. So a change in the barrier for electrons between insulators was no better than predicting none.", "caveats": ["By our own rule, a cell is partly crystallised if its cations' strongest Bragg peak is over half a perfect crystal's. Glassy ones have 0.15 to 0.4 of it, and some lie between.", "The hybrid's gaps of these glasses can miss those of real films by about 2 eV either way. Silica's is 9.9 eV against a measured 8.9 (Afanas'ev and Stesmans, 2000), and MgO's barriers on GaN are 2.3 eV for holes and 0.1 for electrons, against a measured 1.2 and 2.8 (Supardan and colleagues, 2019)."], "against_photoemission": "This very pair wasn't compared. In the check's Ta₂O₅ on GaN, the insulator's conduction edge over the channel's valence edge is 0.78 eV above one group's measured value, and the barrier for holes is 0.44 eV above one group's measured value. This design may miss by another amount.", "quench_ps": 13.8, "partly_crystallised": false, "strongest_bragg_peak_of_the_cations": 0.246, "barriers_ev": {"electrons": 1.711, "holes": 1.439}, "r2scan_gap_at_one_k_point_ev": 1.59, "largest_force_left_ev_angstrom": 0.111, "structure_from_learned_potential": {"lattice_angstrom": [[9.567, 5.524, 0.0], [-9.567, 5.524, 0.0], [0.0, 0.0, 47.034]], "sites_fractional": [["Ga", 0.0006, 0.4997, 0.598], ["Ga", 0.171, 0.8359, 0.5955], ["Ga", 0.999, 0.0031, 0.5954], ["Ga", 0.1659, 0.3331, 0.5961], ["Ga", 0.3302, 0.6673, 0.5953], ["Ga", 0.3288, 0.159, 0.5982], ["Ga", 0.4982, 0.499, 0.596], ["Ga", 0.6668, 0.8341, 0.597], ["Ga", 0.5037, 0.004, 0.5957], ["Ga", 0.6658, 0.3346, 0.5948], ["Ga", 0.8352, 0.6708, 0.5971], ["Ga", 0.8327, 0.1709, 0.5964], ["N", 0.1639, 0.6652, 0.5828], ["N", 0.3381, 0.002, 0.5818], ["N", 0.1677, 0.1675, 0.5831], ["N", 0.3321, 0.5, 0.5826], ["N", 0.4999, 0.8346, 0.5832], ["N", 0.495, 0.3306, 0.584], ["N", 0.6666, 0.6669, 0.5831], ["N", 0.8291, 0.0023, 0.5831], ["N", 0.6688, 0.17, 0.5813], ["N", 0.8348, 0.5033, 0.584], ["N", 0.0027, 0.8361, 0.5828], ["N", 0.999, 0.3335, 0.5827], ["Ga", 0.1659, 0.6661, 0.5414], ["Ga", 0.3344, 0.0008, 0.5411], ["Ga", 0.1673, 0.1669, 0.5416], ["Ga", 0.333, 0.4997, 0.5413], ["Ga", 0.5003, 0.8338, 0.5415], ["Ga", 0.4985, 0.3323, 0.5418], ["Ga", 0.6669, 0.6668, 0.5416], ["Ga", 0.8323, 0.0005, 0.5415], ["Ga", 0.6672, 0.1668, 0.5407], ["Ga", 0.8343, 0.5009, 0.5419], ["Ga", 0.0004, 0.8335, 0.5415], ["Ga", 0.9996, 0.3333, 0.5415], ["N", 0.0, 0.5, 0.5277], ["N", 0.1667, 0.8333, 0.5277], ["N", 0.0, 0.0, 0.5277], ["N", 0.1667, 0.3333, 0.5277], ["N", 0.3333, 0.6667, 0.5277], ["N", 0.3333, 0.1667, 0.5277], ["N", 0.5, 0.5, 0.5277], ["N", 0.6667, 0.8333, 0.5277], ["N", 0.5, 0.0, 0.5277], ["N", 0.6667, 0.3333, 0.5277], ["N", 0.8333, 0.6667, 0.5277], ["N", 0.8333, 0.1667, 0.5277], ["Ga", 0.0, 0.5, 0.4861], ["Ga", 0.1667, 0.8333, 0.4861], ["Ga", 0.0, 0.0, 0.4861], ["Ga", 0.1667, 0.3333, 0.4861], ["Ga", 0.3333, 0.6667, 0.4861], ["Ga", 0.3333, 0.1667, 0.4861], ["Ga", 0.5, 0.5, 0.4861], ["Ga", 0.6667, 0.8333, 0.4861], ["Ga", 0.5, 0.0, 0.4861], ["Ga", 0.6667, 0.3333, 0.4861], ["Ga", 0.8333, 0.6667, 0.4861], ["Ga", 0.8333, 0.1667, 0.4861], ["N", 0.1667, 0.6667, 0.4725], ["N", 0.3333, 1.0, 0.4725], ["N", 0.1667, 0.1667, 0.4725], ["N", 0.3333, 0.5, 0.4725], ["N", 0.5, 0.8333, 0.4725], ["N", 0.5, 0.3333, 0.4725], ["N", 0.6667, 0.6667, 0.4725], ["N", 0.8333, 1.0, 0.4725], ["N", 0.6667, 0.1667, 0.4725], ["N", 0.8333, 0.5, 0.4725], ["N", 0.0, 0.8333, 0.4725], ["N", 1.0, 0.3333, 0.4725], ["Ga", 0.1667, 0.6667, 0.4309], ["Ga", 0.3333, 1.0, 0.4309], ["Ga", 0.1667, 0.1667, 0.4309], ["Ga", 0.3333, 0.5, 0.4309], ["Ga", 0.5, 0.8333, 0.4309], ["Ga", 0.5, 0.3333, 0.4309], ["Ga", 0.6667, 0.6667, 0.4309], ["Ga", 0.8333, 1.0, 0.4309], ["Ga", 0.6667, 0.1667, 0.4309], ["Ga", 0.8333, 0.5, 0.4309], ["Ga", 0.0, 0.8333, 0.4309], ["Ga", 1.0, 0.3333, 0.4309], ["N", 0.0, 0.5, 0.4173], ["N", 0.1667, 0.8333, 0.4173], ["N", 0.0, 0.0, 0.4173], ["N", 0.1667, 0.3333, 0.4173], ["N", 0.3333, 0.6667, 0.4173], ["N", 0.3333, 0.1667, 0.4173], ["N", 0.5, 0.5, 0.4173], ["N", 0.6667, 0.8333, 0.4173], ["N", 0.5, 0.0, 0.4173], ["N", 0.6667, 0.3333, 0.4173], ["N", 0.8333, 0.6667, 0.4173], ["N", 0.8333, 0.1667, 0.4173], ["Ga", 0.0, 0.5, 0.3757], ["Ga", 0.1667, 0.8333, 0.3757], ["Ga", 0.0, 0.0, 0.3757], ["Ga", 0.1667, 0.3333, 0.3757], ["Ga", 0.3333, 0.6667, 0.3757], ["Ga", 0.3333, 0.1667, 0.3757], ["Ga", 0.5, 0.5, 0.3757], ["Ga", 0.6667, 0.8333, 0.3757], ["Ga", 0.5, 0.0, 0.3757], ["Ga", 0.6667, 0.3333, 0.3757], ["Ga", 0.8333, 0.6667, 0.3757], ["Ga", 0.8333, 0.1667, 0.3757], ["N", 0.1667, 0.6667, 0.3621], ["N", 0.3333, 1.0, 0.3621], ["N", 0.1667, 0.1667, 0.3621], ["N", 0.3333, 0.5, 0.3621], ["N", 0.5, 0.8333, 0.3621], ["N", 0.5, 0.3333, 0.3621], ["N", 0.6667, 0.6667, 0.3621], ["N", 0.8333, 1.0, 0.3621], ["N", 0.6667, 0.1667, 0.3621], ["N", 0.8333, 0.5, 0.3621], ["N", 0.0, 0.8333, 0.3621], ["N", 1.0, 0.3333, 0.3621], ["H", 0.3333, 1.0, 0.3404], ["H", 0.1667, 0.1667, 0.3404], ["H", 0.3333, 0.5, 0.3404], ["H", 0.5, 0.8333, 0.3404], ["H", 0.6667, 0.6667, 0.3404], ["H", 0.6667, 0.1667, 0.3404], ["H", 0.8333, 0.5, 0.3404], ["H", 0.0, 0.8333, 0.3404], ["H", 1.0, 0.3333, 0.3404], ["Ga", 0.9946, 0.498, 0.9997], ["Ga", 0.1684, 0.8348, 0.9985], ["Ga", 0.999, 0.0008, 0.0001], ["Ga", 0.164, 0.3304, 0.0009], ["Ga", 0.3336, 0.6655, 0.9994], ["Ga", 0.3336, 0.1632, 0.0003], ["Ga", 0.4989, 0.4953, 0.0016], ["Ga", 0.6671, 0.8315, 0.0019], ["Ga", 0.5039, 0.0006, 0.0016], ["Ga", 0.6665, 0.3311, 0.0031], ["Ga", 0.8292, 0.6608, 0.0013], ["Ga", 0.831, 0.1652, 0.0007], ["N", 0.1653, 0.6653, 0.0117], ["N", 0.3349, 0.9972, 0.014], ["N", 0.1672, 0.1649, 0.0139], ["N", 0.3302, 0.4969, 0.0135], ["N", 0.4989, 0.831, 0.0141], ["N", 0.4981, 0.3295, 0.0142], ["N", 0.6652, 0.6633, 0.0149], ["N", 0.8324, 0.9991, 0.0141], ["N", 0.6692, 0.1667, 0.0153], ["N", 0.8331, 0.4987, 0.0158], ["N", 0.9985, 0.8324, 0.0121], ["N", 0.9981, 0.3337, 0.0136], ["Ga", 0.1665, 0.6666, 0.0543], ["Ga", 0.3335, 0.9995, 0.0552], ["Ga", 0.167, 0.1665, 0.0552], ["Ga", 0.3327, 0.4998, 0.0551], ["Ga", 0.4996, 0.8328, 0.0554], ["Ga", 0.4995, 0.3327, 0.0556], ["Ga", 0.6668, 0.6661, 0.0557], ["Ga", 0.8334, 0.0001, 0.0554], ["Ga", 0.6674, 0.1666, 0.0561], ["Ga", 0.8339, 0.5001, 0.0561], ["Ga", 0.0001, 0.8334, 0.0546], ["Ga", 0.9996, 0.3338, 0.0551], ["N", 0.0, 0.5, 0.0688], ["N", 0.1667, 0.8333, 0.0688], ["N", 0.0, 0.0, 0.0688], ["N", 0.1667, 0.3333, 0.0688], ["N", 0.3333, 0.6667, 0.0688], ["N", 0.3333, 0.1667, 0.0688], ["N", 0.5, 0.5, 0.0688], ["N", 0.6667, 0.8333, 0.0688], ["N", 0.5, 0.0, 0.0688], ["N", 0.6667, 0.3333, 0.0688], ["N", 0.8333, 0.6667, 0.0688], ["N", 0.8333, 0.1667, 0.0688], ["Ga", 0.0, 0.5, 0.1104], ["Ga", 0.1667, 0.8333, 0.1104], ["Ga", 0.0, 0.0, 0.1104], ["Ga", 0.1667, 0.3333, 0.1104], ["Ga", 0.3333, 0.6667, 0.1104], ["Ga", 0.3333, 0.1667, 0.1104], ["Ga", 0.5, 0.5, 0.1104], ["Ga", 0.6667, 0.8333, 0.1104], ["Ga", 0.5, 0.0, 0.1104], ["Ga", 0.6667, 0.3333, 0.1104], ["Ga", 0.8333, 0.6667, 0.1104], ["Ga", 0.8333, 0.1667, 0.1104], ["N", 0.1667, 0.6667, 0.124], ["N", 0.3333, 1.0, 0.124], ["N", 0.1667, 0.1667, 0.124], ["N", 0.3333, 0.5, 0.124], ["N", 0.5, 0.8333, 0.124], ["N", 0.5, 0.3333, 0.124], ["N", 0.6667, 0.6667, 0.124], ["N", 0.8333, 1.0, 0.124], ["N", 0.6667, 0.1667, 0.124], ["N", 0.8333, 0.5, 0.124], ["N", 0.0, 0.8333, 0.124], ["N", 1.0, 0.3333, 0.124], ["Ga", 0.1667, 0.6667, 0.1657], ["Ga", 0.3333, 1.0, 0.1657], ["Ga", 0.1667, 0.1667, 0.1657], ["Ga", 0.3333, 0.5, 0.1657], ["Ga", 0.5, 0.8333, 0.1657], ["Ga", 0.5, 0.3333, 0.1657], ["Ga", 0.6667, 0.6667, 0.1657], ["Ga", 0.8333, 1.0, 0.1657], ["Ga", 0.6667, 0.1667, 0.1657], ["Ga", 0.8333, 0.5, 0.1657], ["Ga", 0.0, 0.8333, 0.1657], ["Ga", 1.0, 0.3333, 0.1657], ["N", 0.0, 0.5, 0.1793], ["N", 0.1667, 0.8333, 0.1793], ["N", 0.0, 0.0, 0.1793], ["N", 0.1667, 0.3333, 0.1793], ["N", 0.3333, 0.6667, 0.1793], ["N", 0.3333, 0.1667, 0.1793], ["N", 0.5, 0.5, 0.1793], ["N", 0.6667, 0.8333, 0.1793], ["N", 0.5, 0.0, 0.1793], ["N", 0.6667, 0.3333, 0.1793], ["N", 0.8333, 0.6667, 0.1793], ["N", 0.8333, 0.1667, 0.1793], ["Ga", 0.0, 0.5, 0.2209], ["Ga", 0.1667, 0.8333, 0.2209], ["Ga", 0.0, 0.0, 0.2209], ["Ga", 0.1667, 0.3333, 0.2209], ["Ga", 0.3333, 0.6667, 0.2209], ["Ga", 0.3333, 0.1667, 0.2209], ["Ga", 0.5, 0.5, 0.2209], ["Ga", 0.6667, 0.8333, 0.2209], ["Ga", 0.5, 0.0, 0.2209], ["Ga", 0.6667, 0.3333, 0.2209], ["Ga", 0.8333, 0.6667, 0.2209], ["Ga", 0.8333, 0.1667, 0.2209], ["N", 0.1667, 0.6667, 0.2345], ["N", 0.3333, 1.0, 0.2345], ["N", 0.1667, 0.1667, 0.2345], ["N", 0.3333, 0.5, 0.2345], ["N", 0.5, 0.8333, 0.2345], ["N", 0.5, 0.3333, 0.2345], ["N", 0.6667, 0.6667, 0.2345], ["N", 0.8333, 1.0, 0.2345], ["N", 0.6667, 0.1667, 0.2345], ["N", 0.8333, 0.5, 0.2345], ["N", 0.0, 0.8333, 0.2345], ["N", 1.0, 0.3333, 0.2345], ["H", 0.3333, 1.0, 0.2562], ["H", 0.1667, 0.1667, 0.2562], ["H", 0.3333, 0.5, 0.2562], ["H", 0.5, 0.8333, 0.2562], ["H", 0.6667, 0.6667, 0.2562], ["H", 0.6667, 0.1667, 0.2562], ["H", 0.8333, 0.5, 0.2562], ["H", 0.0, 0.8333, 0.2562], ["H", 1.0, 0.3333, 0.2562], ["O", 0.8906, 0.7109, 0.6947], ["O", 0.538, 0.0882, 0.8141], ["Ta", 0.8257, 0.8483, 0.7768], ["O", 0.462, 0.8891, 0.8556], ["Ta", 0.5331, 0.7895, 0.8793], ["O", 0.0725, 0.7686, 0.7349], ["O", 0.034, 0.86, 0.8625], ["P", 0.2387, 0.3103, 0.79], ["O", 0.8424, 0.6963, 0.6359], ["O", 0.7603, 0.3174, 0.7913], ["O", 0.6656, 0.4815, 0.8122], ["O", 0.9199, 0.3951, 0.6908], ["O", 0.7746, 0.679, 0.8486], ["O", 0.6576, 0.194, 0.6783], ["Ta", 0.1341, 0.1996, 0.8873], ["O", 0.902, 0.3213, 0.7484], ["O", 0.838, 0.7216, 0.7472], ["O", 0.2941, 0.1064, 0.6359], ["O", 0.1227, 0.3018, 0.9619], ["P", 0.2425, 0.2456, 0.7294], ["P", 0.8387, 0.3958, 0.7646], ["O", 0.0034, 0.4375, 0.8752], ["O", 0.7383, 0.881, 0.8734], ["O", 0.7809, 0.4716, 0.9202], ["Ta", 0.6602, 0.2965, 0.8277], ["O", 0.8667, 0.5082, 0.8375], ["P", 0.9938, 0.1693, 0.9503], ["O", 0.1832, 0.8635, 0.9601], ["O", 0.948, 0.5464, 0.7723], ["Ta", 0.0459, 0.3678, 0.6611], ["O", 0.1621, 0.7203, 0.8583], ["O", 0.3325, 0.1425, 0.962], ["O", 0.4629, 0.2608, 0.8264], ["O", 0.3747, 0.4457, 0.7991], ["Ta", 0.0523, 0.7551, 0.7762], ["O", 0.8017, 0.6078, 0.9633], ["Ta", 0.1923, 0.5476, 0.865], ["O", 0.6314, 0.7143, 0.7878], ["O", 0.649, 0.3794, 0.8661], ["Ta", 0.3903, 0.9167, 0.8217], ["O", 0.4904, 0.5099, 0.6357], ["O", 0.8175, 0.9109, 0.6851], ["O", 0.2796, 0.0114, 0.8328], ["Ta", 0.4603, 0.6437, 0.8086], ["O", 0.8556, 0.1609, 0.9606], ["P", 0.3135, 0.1632, 0.8337], ["O", 0.3363, 0.6697, 0.8893], ["Ta", 0.878, 0.889, 0.8514], ["O", 0.1854, 0.1063, 0.9142], ["O", 0.4428, 0.0737, 0.9164], ["O", 0.4514, 0.6297, 0.6932], ["P", 0.3102, 0.5357, 0.7102], ["O", 0.1095, 0.3138, 0.7896], ["O", 0.6456, 0.8069, 0.6368], ["O", 0.6563, 0.3061, 0.6337], ["O", 0.752, 0.241, 0.9078], ["O", 0.5508, 0.6638, 0.9061], ["O", 0.3472, 0.6641, 0.6347], ["P", 0.8087, 0.4805, 0.9515], ["O", 0.494, 0.5004, 0.9624], ["O", 0.1085, 0.9261, 0.6675], ["Ta", 0.8169, 0.4089, 0.8823], ["O", 0.9503, 0.4938, 0.9608], ["O", 0.9827, 0.1918, 0.6819], ["O", 0.8972, 0.7049, 0.8051], ["O", 0.7293, 0.3823, 0.741], ["O", 0.2906, 0.1608, 0.7154], ["Ta", 0.5151, 0.6592, 0.9451], ["Ta", 0.6109, 0.0877, 0.9271], ["O", 0.9577, 0.9884, 0.633], ["O", 0.3238, 0.4022, 0.717], ["O", 0.5278, 0.6824, 0.845], ["O", 0.9983, 0.0848, 0.8622], ["O", 0.9962, 0.1781, 0.9178], ["O", 0.8485, 0.9282, 0.8151], ["O", 0.7645, 0.1044, 0.7174], ["P", 0.9502, 0.7853, 0.7223], ["O", 0.2787, 0.1955, 0.863], ["P", 0.0774, 0.7627, 0.8783], ["O", 0.2196, 0.8483, 0.6328], ["P", 0.2585, 0.9725, 0.654], ["O", 0.1699, 0.8516, 0.903], ["O", 0.3592, 0.9875, 0.6758], ["Ta", 0.917, 0.8514, 0.6597], ["O", 0.8171, 0.2033, 0.6374], ["O", 0.5858, 0.9256, 0.9103], ["O", 0.665, 0.8046, 0.9632], ["O", 0.9469, 0.6326, 0.8879], ["P", 0.7982, 0.5908, 0.8264], ["Ta", 0.2617, 0.0083, 0.9332], ["O", 0.5632, 0.0328, 0.9646], ["O", 0.2114, 0.3898, 0.8807], ["Ta", 0.91, 0.0597, 0.7117], ["O", 0.825, 0.9722, 0.7527], ["O", 0.5596, 0.0414, 0.6341], ["O", 0.2157, 0.8141, 0.7952], ["O", 0.2904, 0.2694, 0.7623], ["O", 0.4406, 0.7985, 0.8004], ["O", 0.0015, 0.9413, 0.7205], ["O", 0.0869, 0.2007, 0.7311], ["O", 0.2629, 0.5657, 0.8291], ["O", 0.2914, 0.6012, 0.7355], ["O", 0.689, 0.34, 0.964], ["Ta", 0.4885, 0.6578, 0.6527], ["Ta", 0.7757, 0.2771, 0.7123], ["O", 0.0157, 0.4837, 0.6364], ["O", 0.7597, 0.2489, 0.8518], ["O", 0.1983, 0.4883, 0.686], ["O", 0.0308, 0.9127, 0.7785], ["O", 0.1438, 0.3257, 0.6348], ["P", 0.6689, 0.1839, 0.6459], ["O", 0.3647, 0.6686, 0.9605], ["O", 0.221, 0.1872, 0.8116], ["O", 0.9964, 0.0382, 0.9611]]}, "structure_after_r2scan": {"lattice_angstrom": [[9.567, 5.524, 0.0], [-9.567, 5.524, 0.0], [0.0, 0.0, 47.034]], "sites_fractional": [["Ga", 0.0016, 0.4976, 0.5984], ["Ga", 0.1723, 0.8349, 0.5952], ["Ga", 0.9995, 0.0015, 0.5954], ["Ga", 0.1667, 0.3319, 0.596], ["Ga", 0.3312, 0.6662, 0.5958], ["Ga", 0.3293, 0.1581, 0.5977], ["Ga", 0.499, 0.4982, 0.5955], ["Ga", 0.6669, 0.8324, 0.5969], ["Ga", 0.504, 0.0028, 0.5955], ["Ga", 0.6662, 0.3333, 0.5947], ["Ga", 0.8358, 0.6693, 0.5968], ["Ga", 0.8325, 0.1692, 0.5963], ["N", 0.1647, 0.6636, 0.5829], ["N", 0.3389, 0.0013, 0.5815], ["N", 0.1679, 0.1661, 0.5829], ["N", 0.3326, 0.4993, 0.5825], ["N", 0.5003, 0.8334, 0.5833], ["N", 0.4958, 0.3296, 0.5837], ["N", 0.6676, 0.6661, 0.5828], ["N", 0.8296, 0.0009, 0.5831], ["N", 0.6692, 0.1689, 0.5811], ["N", 0.8359, 0.5017, 0.5841], ["N", 0.0037, 0.835, 0.5827], ["N", 0.9994, 0.3318, 0.5827], ["Ga", 0.1661, 0.6658, 0.5415], ["Ga", 0.3345, 0.0007, 0.5409], ["Ga", 0.1672, 0.1668, 0.5415], ["Ga", 0.3329, 0.4998, 0.5413], ["Ga", 0.5002, 0.8336, 0.5416], ["Ga", 0.4986, 0.3322, 0.5417], ["Ga", 0.6671, 0.6669, 0.5415], ["Ga", 0.8323, 0.0004, 0.5415], ["Ga", 0.6672, 0.1667, 0.5406], ["Ga", 0.8346, 0.5008, 0.542], ["Ga", 0.0006, 0.8335, 0.5414], ["Ga", 0.9997, 0.3332, 0.5415], ["N", 0.0, 0.5, 0.5277], ["N", 0.1667, 0.8333, 0.5277], ["N", 0.0, 0.0, 0.5277], ["N", 0.1667, 0.3333, 0.5277], ["N", 0.3333, 0.6667, 0.5277], ["N", 0.3333, 0.1667, 0.5277], ["N", 0.5, 0.5, 0.5277], ["N", 0.6667, 0.8333, 0.5277], ["N", 0.5, 0.0, 0.5277], ["N", 0.6667, 0.3333, 0.5277], ["N", 0.8333, 0.6667, 0.5277], ["N", 0.8333, 0.1667, 0.5277], ["Ga", 0.0, 0.5, 0.4861], ["Ga", 0.1667, 0.8333, 0.4861], ["Ga", 0.0, 0.0, 0.4861], ["Ga", 0.1667, 0.3333, 0.4861], ["Ga", 0.3333, 0.6667, 0.4861], ["Ga", 0.3333, 0.1667, 0.4861], ["Ga", 0.5, 0.5, 0.4861], ["Ga", 0.6667, 0.8333, 0.4861], ["Ga", 0.5, 0.0, 0.4861], ["Ga", 0.6667, 0.3333, 0.4861], ["Ga", 0.8333, 0.6667, 0.4861], ["Ga", 0.8333, 0.1667, 0.4861], ["N", 0.1667, 0.6667, 0.4725], ["N", 0.3333, 1.0, 0.4725], ["N", 0.1667, 0.1667, 0.4725], ["N", 0.3333, 0.5, 0.4725], ["N", 0.5, 0.8333, 0.4725], ["N", 0.5, 0.3333, 0.4725], ["N", 0.6667, 0.6667, 0.4725], ["N", 0.8333, 1.0, 0.4725], ["N", 0.6667, 0.1667, 0.4725], ["N", 0.8333, 0.5, 0.4725], ["N", 0.0, 0.8333, 0.4725], ["N", 1.0, 0.3333, 0.4725], ["Ga", 0.1667, 0.6667, 0.4309], ["Ga", 0.3333, 1.0, 0.4309], ["Ga", 0.1667, 0.1667, 0.4309], ["Ga", 0.3333, 0.5, 0.4309], ["Ga", 0.5, 0.8333, 0.4309], ["Ga", 0.5, 0.3333, 0.4309], ["Ga", 0.6667, 0.6667, 0.4309], ["Ga", 0.8333, 1.0, 0.4309], ["Ga", 0.6667, 0.1667, 0.4309], ["Ga", 0.8333, 0.5, 0.4309], ["Ga", 0.0, 0.8333, 0.4309], ["Ga", 1.0, 0.3333, 0.4309], ["N", 0.0, 0.5, 0.4173], ["N", 0.1667, 0.8333, 0.4173], ["N", 0.0, 0.0, 0.4173], ["N", 0.1667, 0.3333, 0.4173], ["N", 0.3333, 0.6667, 0.4173], ["N", 0.3333, 0.1667, 0.4173], ["N", 0.5, 0.5, 0.4173], ["N", 0.6667, 0.8333, 0.4173], ["N", 0.5, 0.0, 0.4173], ["N", 0.6667, 0.3333, 0.4173], ["N", 0.8333, 0.6667, 0.4173], ["N", 0.8333, 0.1667, 0.4173], ["Ga", 0.0, 0.5, 0.3757], ["Ga", 0.1667, 0.8333, 0.3757], ["Ga", 0.0, 0.0, 0.3757], ["Ga", 0.1667, 0.3333, 0.3757], ["Ga", 0.3333, 0.6667, 0.3757], ["Ga", 0.3333, 0.1667, 0.3757], ["Ga", 0.5, 0.5, 0.3757], ["Ga", 0.6667, 0.8333, 0.3757], ["Ga", 0.5, 0.0, 0.3757], ["Ga", 0.6667, 0.3333, 0.3757], ["Ga", 0.8333, 0.6667, 0.3757], ["Ga", 0.8333, 0.1667, 0.3757], ["N", 0.1667, 0.6667, 0.3621], ["N", 0.3333, 1.0, 0.3621], ["N", 0.1667, 0.1667, 0.3621], ["N", 0.3333, 0.5, 0.3621], ["N", 0.5, 0.8333, 0.3621], ["N", 0.5, 0.3333, 0.3621], ["N", 0.6667, 0.6667, 0.3621], ["N", 0.8333, 1.0, 0.3621], ["N", 0.6667, 0.1667, 0.3621], ["N", 0.8333, 0.5, 0.3621], ["N", 0.0, 0.8333, 0.3621], ["N", 1.0, 0.3333, 0.3621], ["H", 0.3333, 1.0, 0.3404], ["H", 0.1667, 0.1667, 0.3404], ["H", 0.3333, 0.5, 0.3404], ["H", 0.5, 0.8333, 0.3404], ["H", 0.6667, 0.6667, 0.3404], ["H", 0.6667, 0.1667, 0.3404], ["H", 0.8333, 0.5, 0.3404], ["H", 0.0, 0.8333, 0.3404], ["H", 1.0, 0.3333, 0.3404], ["Ga", 0.9955, 0.4999, 0.9999], ["Ga", 0.1678, 0.8371, 0.9981], ["Ga", 0.9996, 0.0036, 0.9995], ["Ga", 0.1651, 0.3328, 0.0008], ["Ga", 0.3341, 0.668, 0.9991], ["Ga", 0.3335, 0.1648, 0.9996], ["Ga", 0.4997, 0.4978, 0.0011], ["Ga", 0.668, 0.8337, 0.0014], ["Ga", 0.5046, 0.0028, 0.0008], ["Ga", 0.667, 0.3333, 0.0029], ["Ga", 0.8304, 0.6635, 0.0012], ["Ga", 0.8329, 0.1679, 0.0005], ["N", 0.166, 0.6679, 0.0116], ["N", 0.3356, 0.9993, 0.0136], ["N", 0.1678, 0.1668, 0.0137], ["N", 0.3313, 0.4995, 0.0134], ["N", 0.5, 0.8336, 0.0138], ["N", 0.4981, 0.3313, 0.0139], ["N", 0.666, 0.6656, 0.0146], ["N", 0.8332, 0.0013, 0.0139], ["N", 0.6701, 0.1685, 0.0148], ["N", 0.8336, 0.5008, 0.0159], ["N", 0.9988, 0.8353, 0.0121], ["N", 0.9993, 0.3359, 0.0138], ["Ga", 0.1667, 0.6671, 0.0542], ["Ga", 0.3336, 0.9998, 0.0549], ["Ga", 0.1671, 0.1667, 0.055], ["Ga", 0.3328, 0.5001, 0.055], ["Ga", 0.4998, 0.8333, 0.0551], ["Ga", 0.4992, 0.3328, 0.0554], ["Ga", 0.6668, 0.6665, 0.0556], ["Ga", 0.8335, 0.0002, 0.0553], ["Ga", 0.6674, 0.1667, 0.0558], ["Ga", 0.8338, 0.5003, 0.0562], ["Ga", 0.0001, 0.8339, 0.0545], ["Ga", 0.9997, 0.334, 0.0551], ["N", 0.0, 0.5, 0.0688], ["N", 0.1667, 0.8333, 0.0688], ["N", 0.0, 0.0, 0.0688], ["N", 0.1667, 0.3333, 0.0688], ["N", 0.3333, 0.6667, 0.0688], ["N", 0.3333, 0.1667, 0.0688], ["N", 0.5, 0.5, 0.0688], ["N", 0.6667, 0.8333, 0.0688], ["N", 0.5, 0.0, 0.0688], ["N", 0.6667, 0.3333, 0.0688], ["N", 0.8333, 0.6667, 0.0688], ["N", 0.8333, 0.1667, 0.0688], ["Ga", 0.0, 0.5, 0.1104], ["Ga", 0.1667, 0.8333, 0.1104], ["Ga", 0.0, 0.0, 0.1104], ["Ga", 0.1667, 0.3333, 0.1104], ["Ga", 0.3333, 0.6667, 0.1104], ["Ga", 0.3333, 0.1667, 0.1104], ["Ga", 0.5, 0.5, 0.1104], ["Ga", 0.6667, 0.8333, 0.1104], ["Ga", 0.5, 0.0, 0.1104], ["Ga", 0.6667, 0.3333, 0.1104], ["Ga", 0.8333, 0.6667, 0.1104], ["Ga", 0.8333, 0.1667, 0.1104], ["N", 0.1667, 0.6667, 0.124], ["N", 0.3333, 1.0, 0.124], ["N", 0.1667, 0.1667, 0.124], ["N", 0.3333, 0.5, 0.124], ["N", 0.5, 0.8333, 0.124], ["N", 0.5, 0.3333, 0.124], ["N", 0.6667, 0.6667, 0.124], ["N", 0.8333, 1.0, 0.124], ["N", 0.6667, 0.1667, 0.124], ["N", 0.8333, 0.5, 0.124], ["N", 0.0, 0.8333, 0.124], ["N", 1.0, 0.3333, 0.124], ["Ga", 0.1667, 0.6667, 0.1657], ["Ga", 0.3333, 1.0, 0.1657], ["Ga", 0.1667, 0.1667, 0.1657], ["Ga", 0.3333, 0.5, 0.1657], ["Ga", 0.5, 0.8333, 0.1657], ["Ga", 0.5, 0.3333, 0.1657], ["Ga", 0.6667, 0.6667, 0.1657], ["Ga", 0.8333, 1.0, 0.1657], ["Ga", 0.6667, 0.1667, 0.1657], ["Ga", 0.8333, 0.5, 0.1657], ["Ga", 0.0, 0.8333, 0.1657], ["Ga", 1.0, 0.3333, 0.1657], ["N", 0.0, 0.5, 0.1793], ["N", 0.1667, 0.8333, 0.1793], ["N", 0.0, 0.0, 0.1793], ["N", 0.1667, 0.3333, 0.1793], ["N", 0.3333, 0.6667, 0.1793], ["N", 0.3333, 0.1667, 0.1793], ["N", 0.5, 0.5, 0.1793], ["N", 0.6667, 0.8333, 0.1793], ["N", 0.5, 0.0, 0.1793], ["N", 0.6667, 0.3333, 0.1793], ["N", 0.8333, 0.6667, 0.1793], ["N", 0.8333, 0.1667, 0.1793], ["Ga", 0.0, 0.5, 0.2209], ["Ga", 0.1667, 0.8333, 0.2209], ["Ga", 0.0, 0.0, 0.2209], ["Ga", 0.1667, 0.3333, 0.2209], ["Ga", 0.3333, 0.6667, 0.2209], ["Ga", 0.3333, 0.1667, 0.2209], ["Ga", 0.5, 0.5, 0.2209], ["Ga", 0.6667, 0.8333, 0.2209], ["Ga", 0.5, 0.0, 0.2209], ["Ga", 0.6667, 0.3333, 0.2209], ["Ga", 0.8333, 0.6667, 0.2209], ["Ga", 0.8333, 0.1667, 0.2209], ["N", 0.1667, 0.6667, 0.2345], ["N", 0.3333, 1.0, 0.2345], ["N", 0.1667, 0.1667, 0.2345], ["N", 0.3333, 0.5, 0.2345], ["N", 0.5, 0.8333, 0.2345], ["N", 0.5, 0.3333, 0.2345], ["N", 0.6667, 0.6667, 0.2345], ["N", 0.8333, 1.0, 0.2345], ["N", 0.6667, 0.1667, 0.2345], ["N", 0.8333, 0.5, 0.2345], ["N", 0.0, 0.8333, 0.2345], ["N", 1.0, 0.3333, 0.2345], ["H", 0.3333, 1.0, 0.2562], ["H", 0.1667, 0.1667, 0.2562], ["H", 0.3333, 0.5, 0.2562], ["H", 0.5, 0.8333, 0.2562], ["H", 0.6667, 0.6667, 0.2562], ["H", 0.6667, 0.1667, 0.2562], ["H", 0.8333, 0.5, 0.2562], ["H", 0.0, 0.8333, 0.2562], ["H", 1.0, 0.3333, 0.2562], ["O", 0.8928, 0.701, 0.6933], ["O", 0.543, 0.0934, 0.8119], ["Ta", 0.8235, 0.8389, 0.7757], ["O", 0.4625, 0.8903, 0.8538], ["Ta", 0.5287, 0.7872, 0.8782], ["O", 0.0735, 0.7616, 0.7335], ["O", 0.0321, 0.8645, 0.8608], ["P", 0.2377, 0.3085, 0.7905], ["O", 0.8434, 0.6926, 0.6355], ["O", 0.7653, 0.3185, 0.7906], ["O", 0.6632, 0.4798, 0.8105], ["O", 0.9238, 0.3892, 0.6904], ["O", 0.7732, 0.6818, 0.8458], ["O", 0.658, 0.1921, 0.678], ["Ta", 0.1285, 0.2014, 0.8858], ["O", 0.9054, 0.3156, 0.7481], ["O", 0.8375, 0.7146, 0.7454], ["O", 0.2938, 0.1041, 0.6352], ["O", 0.1269, 0.3076, 0.9618], ["P", 0.2477, 0.2305, 0.7304], ["P", 0.8462, 0.3946, 0.7639], ["O", 0.9995, 0.4419, 0.8743], ["O", 0.7328, 0.8794, 0.8721], ["O", 0.7904, 0.4774, 0.9203], ["Ta", 0.6616, 0.2982, 0.8264], ["O", 0.8665, 0.51, 0.8356], ["P", 0.9969, 0.1765, 0.95], ["O", 0.1742, 0.865, 0.9597], ["O", 0.958, 0.5441, 0.7715], ["Ta", 0.0551, 0.3665, 0.6617], ["O", 0.1557, 0.7218, 0.8578], ["O", 0.3293, 0.1456, 0.9611], ["O", 0.4639, 0.2605, 0.8274], ["O", 0.3695, 0.4421, 0.8014], ["Ta", 0.0574, 0.7536, 0.775], ["O", 0.809, 0.6157, 0.963], ["Ta", 0.1868, 0.5505, 0.8626], ["O", 0.6297, 0.7075, 0.7864], ["O", 0.6519, 0.3887, 0.8651], ["Ta", 0.3973, 0.9208, 0.8195], ["O", 0.4919, 0.5072, 0.6351], ["O", 0.8153, 0.9053, 0.6843], ["O", 0.2833, 0.0094, 0.832], ["Ta", 0.458, 0.6437, 0.8071], ["O", 0.8596, 0.1681, 0.9607], ["P", 0.3137, 0.1599, 0.8334], ["O", 0.3312, 0.6669, 0.8873], ["Ta", 0.8744, 0.8902, 0.8501], ["O", 0.1773, 0.1053, 0.9131], ["O", 0.4306, 0.0711, 0.9144], ["O", 0.4615, 0.6146, 0.6938], ["P", 0.3223, 0.5141, 0.7103], ["O", 0.1047, 0.3046, 0.7902], ["O", 0.6451, 0.8023, 0.6364], ["O", 0.6572, 0.3044, 0.6335], ["O", 0.7389, 0.2397, 0.9069], ["O", 0.5462, 0.6644, 0.9056], ["O", 0.3487, 0.6577, 0.635], ["P", 0.8125, 0.4857, 0.9518], ["O", 0.4976, 0.5081, 0.962], ["O", 0.1106, 0.9222, 0.6666], ["Ta", 0.8139, 0.4129, 0.8819], ["O", 0.9516, 0.4946, 0.9611], ["O", 0.9888, 0.1876, 0.6811], ["O", 0.8929, 0.7, 0.802], ["O", 0.7396, 0.386, 0.7402], ["O", 0.2952, 0.1354, 0.7218], ["Ta", 0.5146, 0.6649, 0.9448], ["Ta", 0.5985, 0.0857, 0.9255], ["O", 0.9583, 0.9825, 0.6329], ["O", 0.3271, 0.3724, 0.7119], ["O", 0.5257, 0.6829, 0.8434], ["O", 0.9904, 0.0874, 0.8613], ["O", 0.999, 0.1886, 0.9175], ["O", 0.8523, 0.9281, 0.8131], ["O", 0.7705, 0.1031, 0.7162], ["P", 0.9505, 0.7767, 0.7209], ["O", 0.271, 0.1886, 0.8622], ["P", 0.0708, 0.765, 0.8774], ["O", 0.2262, 0.8485, 0.6321], ["P", 0.2608, 0.9714, 0.6535], ["O", 0.16, 0.8509, 0.9025], ["O", 0.362, 0.9905, 0.6753], ["Ta", 0.918, 0.8457, 0.6597], ["O", 0.8155, 0.1992, 0.637], ["O", 0.576, 0.9237, 0.9089], ["O", 0.665, 0.8116, 0.9625], ["O", 0.9359, 0.6365, 0.8857], ["P", 0.7964, 0.5904, 0.8243], ["Ta", 0.253, 0.0094, 0.9326], ["O", 0.5551, 0.0351, 0.9633], ["O", 0.2049, 0.3886, 0.8764], ["Ta", 0.913, 0.0537, 0.7109], ["O", 0.8242, 0.9605, 0.7506], ["O", 0.558, 0.0403, 0.6338], ["O", 0.2228, 0.8167, 0.7934], ["O", 0.2987, 0.2858, 0.7621], ["O", 0.4507, 0.8054, 0.7982], ["O", 0.0027, 0.9323, 0.7178], ["O", 0.0924, 0.1879, 0.7305], ["O", 0.2594, 0.5766, 0.8267], ["O", 0.3073, 0.5655, 0.7379], ["O", 0.6883, 0.3477, 0.9639], ["Ta", 0.491, 0.6529, 0.653], ["Ta", 0.778, 0.2738, 0.7117], ["O", 0.0211, 0.4793, 0.6366], ["O", 0.7572, 0.2509, 0.8514], ["O", 0.208, 0.4833, 0.687], ["O", 0.0321, 0.9082, 0.776], ["O", 0.1486, 0.3226, 0.6346], ["P", 0.6689, 0.1818, 0.6457], ["O", 0.3634, 0.6731, 0.9601], ["O", 0.2244, 0.1809, 0.81], ["O", 0.9982, 0.0438, 0.9604]]}, "definitions": "The barrier for holes is the channel's valence edge less the insulator's, and that for electrons is the insulator's conduction edge less the channel's. By our own rule, the glass's valence edge passes over one filled level for every 20 anions, which in oxides usually puts it 0.2 to 0.7 eV under the highest, and with nitrogen can put it further. Its conduction edge passes over up to as many empty levels that are spread over fewer than ten atoms.", "run_times": ["r²SCAN and HSE06 on the channel's crystal (4 atoms): 11 s on 16 vCPUs (Intel Xeon).", "melt, quench and vibrations of the glass with PET-MAD, 6 runs (105 atoms): 2,458 to 2,575 s each on 4 vCPUs (AMD EPYC).", "r²SCAN relaxation of the glass in the DFT code, 6 runs (105 atoms): 384 to 1,016 s each on 16 vCPUs (AMD EPYC, Intel Xeon).", "levels of the glass in the DFT code, once with HSE06 and twice with dielectric-dependent PBE0, 6 runs (105 atoms): 274 to 601 s each on 16 vCPUs (AMD EPYC, Intel Xeon).", "melt and quench of the insulator on the channel with PET-MAD, 10 runs (282 atoms): 1,013 to 1,696 s each on 16 vCPUs (AMD EPYC, Intel Xeon).", "r²SCAN relaxation of the stack in the DFT code, 10 runs (372 atoms): 425 to 1,345 s each on 16 vCPUs (AMD EPYC, Intel Xeon)."]}